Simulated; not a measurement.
{"formula": "Cu4In3AlSe8", "space_group": "P1", "property": "surface energy and band edges", "of": {"face": "(1 1 -2)", "terminations": ["5 Se, with 3 Se at 0.19 Å beneath it as cut", "Cu4In3Al, with 3 Se at 0.71 Å beneath it as cut"]}, "method": {"name": "r²SCAN on a slab", "program": "dft"}, "notes": ["The cut breaks 3.5 Cu–Se (2.41 to 2.43 Å), 2.6 In–Se (2.61 to 2.62 Å) and 0.9 Al–Se (2.42 Å) bonds per nm², for the two new faces together.", "The slab's two sides differ, so its energy and stress are their means, and any pair of numbers is in the order of the terminations.", "The slab is bare and stoichiometric. A learned potential (PET-OMat) chose its cut.", "The remaining notes are on the crystal's structure and ground state.", "r²SCAN puts Cu's and Ag's filled d levels too high, so such a compound's gap is typically 0.6 to 1.1 eV too narrow, and can close."], "caution": "Some of these results are doubtful; see the notes after them.", "values": {"mean_surface_energy_J_per_m2": null, "ionisation_energy_eV": null, "electron_affinity_eV": null}, "structure": {"cell": {"a": 5.749, "b": 7.049, "c": 10.761, "alpha": 90.12, "beta": 74.51, "gamma": 65.94}, "sites": [["Cu", "1a", 0, 0, 0], ["Cu", "1a", 0.1216, 0.1317, 0.6359], ["Cu", "1a", 0.4911, 0.5154, 0.5113], ["Cu", "1a", 0.6203, 0.6337, 0.1257], ["In", "1a", 0.2436, 0.2579, 0.2559], ["In", "1a", 0.3764, 0.3822, 0.8757], ["In", "1a", 0.8658, 0.8826, 0.3855], ["Al", "1a", 0.7485, 0.7571, 0.7556], ["Se", "1a", 0.0646, 0.8212, 0.5824], ["Se", "1a", 0.192, 0.929, 0.1792], ["Se", "1a", 0.3131, 0.0494, 0.815], ["Se", "1a", 0.4141, 0.2142, 0.461], ["Se", "1a", 0.5906, 0.3169, 0.0656], ["Se", "1a", 0.7085, 0.4501, 0.6821], ["Se", "1a", 0.7719, 0.5723, 0.317], ["Se", "1a", 0.912, 0.7076, 0.9435]], "relaxed_in": "r²SCAN", "starting_structure": "a calculated one from the Materials Project", "slab": {"atoms": 96, "thickness_A": 19.9, "surface_cell": {"a": 7.05, "b": 16.26, "gamma": 90.0}}}, "ground_state": {"method": "r²SCAN", "program": "dft", "energy_above_hull_meV_per_atom": 3, "magnetic_order": "none"}, "notes_on_the_results": {"notes": ["As cut, the slab seems to have an electric field inside, from a polar cut or from charge that passes between its sides, and it wasn't relaxed. Another termination of this face needn't have one. Such a field tilts a slab's levels, and makes its energy depend on its thickness. So its figures are unreliable, and none is given as a value."], "on_the_method": {"known_error": "None applies, since it gives no value."}}, "run_times": {"this_property": ["The learned potential PET-OMat, first guess at the structure, which DFT may not use (16 atoms): 7 s on 4 vCPUs (AMD EPYC).", "The learned potential PET-OMat, screening and relaxations of candidate slabs, 5 runs (at most 128 atoms): from 89 s (1 face) to 7.9 min (20 faces) on 16 vCPUs (AMD EPYC), summing to 14 min.", "r²SCAN single point, 27 runs: from 21 s (16 atoms, 80 k-points) to 15 min (144 atoms, 20 k-points, cell with vacuum) on 16 vCPUs (AMD EPYC), summing to 98 min.", "r²SCAN single point, 4 runs (16 atoms, cell with vacuum): from 28 s (9 k-points) to 49 s (20 k-points) on 4 vCPUs (AMD EPYC), summing to 2.6 min.", "r²SCAN relaxation in a fixed cell, 6 runs (cell with vacuum): from 17 s (16 atoms, 16 k-points, 5 steps) to 5.5 min (144 atoms, 4 k-points, 7 steps) on 16 vCPUs (AMD EPYC), summing to 11 min.", "r²SCAN single point with band energies, 4 runs: from 16 s (16 atoms, 60 k-points, bands at 1 k-point) to 11 min (144 atoms, 5 k-points, bands at 14 k-points, cell with vacuum) on 16 vCPUs (AMD EPYC), summing to 14 min.", "r²SCAN single point with band energies (16 atoms, 48 k-points, bands at 1 k-point): 43 s on 4 vCPUs (AMD EPYC).", "HSE06 single point (16 atoms, 48 k-points): 54 s on 32 vCPUs (AMD EPYC).", "HSE06 single point, 2 runs (16 atoms, 9 k-points, cell with vacuum): 35 to 38 s each on 16 vCPUs (AMD EPYC).", "Together these used 37 vCPU-hours.", "These runs were for 8 cuts of its faces together."]}}